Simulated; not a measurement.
{"formula": "Cu2GaTeSe2", "space_group": "Cc", "property": "electric field gradients and quadrupole couplings", "method": {"name": "r²SCAN", "program": "dft", "known_error": "In our tests on 74 crystals, 83 quadrupole couplings of various elements lay typically 10% from the measured ones, and within 25% four times in five, though small ones can be far off."}, "notes": ["The gradients are for atoms at rest. Vzz is the tensor's principal value of largest size. A coupling is the size of eQVzz/h, for the isotope's tabulated quadrupole moment Q (Stone, IAEA, INDC(NDS)-0833, 2021). A site's number counts its element's sites in the structure's order.", "Spin–orbit coupling is left out, which can move the gradients at and beside Te. In our tests it moved some heavy elements' by next to nothing, and Bi's in Bi₂Se₃ by over half."], "caution": "Some of these results are doubtful; see the notes after them.", "structure": {"cell": {"a": 7.003, "b": 12.086, "c": 6.85, "beta": 108.53}, "sites": [["Cu", "4a", 0, 0.0934, 0], ["Cu", "4a", 0.0018, 0.2586, 0.4775], ["Ga", "4a", 0.4869, 0.085, 0.49], ["Te", "4a", 0.3794, 0.4149, 0.1115], ["Se", "4a", 0.3641, 0.0853, 0.1097], ["Se", "4a", 0.3628, 0.2489, 0.6117]], "relaxed_in": "r²SCAN", "starting_structure": "a calculated one from the Open Quantum Materials Database"}, "values": {"sites": {"Cu1": {"Vzz_1e21_V_per_m2": 2.16, "asymmetry": 0.81, "Vzz_axis": "at 79° to its shortest bond (to Se)", "isotope": "63Cu", "quadrupole_coupling_size_MHz": 11.5, "highest_NQR_line_MHz": 6.35}, "Cu2": {"Vzz_1e21_V_per_m2": 1.58, "asymmetry": 0.67, "Vzz_axis": "towards a neighbouring Te", "isotope": "63Cu", "quadrupole_coupling_size_MHz": 8.39, "highest_NQR_line_MHz": 4.5}, "Ga": {"Vzz_1e21_V_per_m2": -2.45, "asymmetry": 0.74, "isotope": "69Ga", "quadrupole_coupling_size_MHz": 10.1, "highest_NQR_line_MHz": 5.5}, "Te": {"Vzz_1e21_V_per_m2": 18.7, "asymmetry": 0.66}, "Se1": {"Vzz_1e21_V_per_m2": -14.0, "asymmetry": 0.78}, "Se2": {"Vzz_1e21_V_per_m2": 14.0, "asymmetry": 0.17}}}, "ground_state": {"method": "r²SCAN", "program": "dft", "energy_above_hull_meV_per_atom": 26, "magnetic_order": "none"}, "notes_on_the_results": {"notes": ["At Cu2, a coarser mesh of k-points changes the gradient by 6%.", "By Löwdin's projections, Cu1's d orbitals hold 9.74 electrons, and dxy + dx²−y² − (dxz + dyz)/2 − dz² is +0.02, with z along the axis of Vzz; Cu2's d orbitals hold 9.74 electrons, and dxy + dx²−y² − (dxz + dyz)/2 − dz² is 0.00, with z along the axis of Vzz. These counts move charge from anions to cations, so they compare only between sites with like neighbours, and to about 0.03 electron. A positive imbalance makes Vzz more positive, but uneven p orbitals, which aren't counted, often outweigh it.", "At Ga, Te, Se1 and Se2, a coarser mesh of k-points may change the gradient by up to a quarter, or by 0.04 × 10²¹ V/m² where it is small.", "Where the asymmetry is near 1, Vzz's sign and axis say little."]}, "run_times": {"this_property": ["r²SCAN single point with electric field gradients, 2 runs (12 atoms): 31 s (336 k-points) and 54 s (810 k-points) on 16 vCPUs (AMD EPYC).", "r²SCAN single point (12 atoms, 336 k-points): 38 s on 16 vCPUs (AMD EPYC).", "Together these used 33 vCPU-minutes."]}}